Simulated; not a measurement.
{"subject": "Diffusion of one Pt adatom on Ni(111) under 3% of biaxial compression", "series": ["Adatoms on Ni(111) under 3% of biaxial compression, in which the adatom changes", "Pt adatoms on Ni(111), under strain, in which the biaxial strain changes"], "substrate": "The cell has Ni₆₄ and one adatom, in 9.75 × 9.75 Å at 60°, and is 22.0 Å high. It was cut from the fcc crystal (a = 3.554 Å in RPBE), with close-packed rows along x, and its lowest 32 atoms are held. In RPBE the slab's moments of over 0.3 μB are all parallel. The clean slab was relaxed in each semilocal method, also from one random shake, which found nothing lower by over 0.02 eV. No other reconstruction was tried, whatever the real face does.", "method": {"RPBE": "Plane-wave PAW in the DFT code, with a cutoff of 420 eV (the middle of a smooth one), 3 × 3 k-points centred on Γ, Gaussian smearing of 0.15 eV extrapolated to zero, and a dipole correction. Spin is collinear, with a free moment. Each site and saddle is converged to 0.03 eV/Å on DFT's own forces, and each saddle's DFT curvature along its path is negative or nearly zero, unless a doubt says otherwise. Forces had an SCF tolerance of 1e-6 eV an atom, which is looser than the default. Each energy had the default, and the program's search for lower electronic states. In a magnetic slab that search keeps the order of the slab's moments.", "r²SCAN+rVV10": "Converged in the same way at its own lattice constant (-2.5%), with a cutoff of 570 eV. RPBE's points didn't give its barriers, so it had a search of its own, from those paths.", "search": "The learned potential PET-OMat-S v1.0.0, corrected to this case's 35 RPBE points, proposed the structures. From 6 unlike places it found 2 sites and traced 2 paths between sites, and 4 exchanges with one surface atom, of which DFT followed the lowest if it came within about 0.6 eV of the hops. Every energy here is DFT's, but which sites a saddle joins, and the stability of each point in other directions, rest on that corrected potential. An exchange that DFT didn't follow can still end far below the adatom's lowest site.", "left_out": "The energies have no zero-point or thermal part, and no spin–orbit coupling. The cell is neutral, and the surface has no defects but those named."}, "known_errors": ["No measurement on a strained, capped, alloyed or partly covered metal was compared. Against 87 measured barriers on flat faces, mostly of metals, r²SCAN+rVV10's median error is 26% (0.08 eV), more often too high than too low, which misses our mark of 20%. Between cases that share an adatom or a substrate and differ by over 0.1 eV, it has the right order in 169 of 186 pairs, with a mean error of 47% of the mean difference. The measurements have errors too, and those of different laboratories sometimes differ severalfold. On the 67 that all three have, the median errors are 25% in r²SCAN+rVV10, 26% in PBEsol and 19% in RPBE.", "Against 26 measured adsorption energies of metal atoms, nearly all on metals, r²SCAN+rVV10's median error is 26% (0.53 eV; always guessing the measured median gives 15%), and it binds too strongly in 21. That misses our mark of 10%.", "A harder search from other starts, begun on another potential, was made for 24 random cases of this sort. It changed none of 31 barriers by over 0.03 eV, and 2 more had a value in only one of the searches. Rearranged structures are only met by chance, and it met one over 0.1 eV below the usual search's lowest in 1 of those cases. In one its lowest site was 1.6 eV (20%) higher.", "In 15 random cases on flat metals, two more layers with a finer k-mesh and more vacuum changed barriers by a mean of 0.01 eV (2% of their mean size) and at most 0.03 eV, and adsorption energies by a mean of 0.04 eV (1% or less of their mean size) and at most 0.14 eV. In 1 case the larger cell gave no barrier. In one more the two cells' lowest sites were unlike structures, 2.8 eV apart.", "In 11 random cases on flat metals, a wider cell changed barriers by a mean of 0.01 eV (3% of their mean size) and at most 0.07 eV, and adsorption energies by a mean of 0.04 eV (1% of their mean size) and at most 0.11 eV. In one more the two cells' lowest sites were unlike structures, 1.1 eV apart."], "meanings": "An adsorption energy is from the clean slab and the free atom, and is negative where the atom binds. A barrier for hopping is the highest saddle on the lowest route that was found from the adatom's lowest site to a copy of it, less that site's energy. A structure counts as rearranged, and not as a site, if an atom of the slab has left its place, or if the adatom lies over 2 Å below where it would touch the slab from above (by covalent radii).", "energies_eV": {"barrier for hopping, in the easiest direction": {"RPBE": 0.058, "r²SCAN+rVV10": 0.084}, "adsorption energy": {"RPBE": -4.04, "r²SCAN+rVV10": -5.005}}, "rates_per_second": {"about": "At 25, 100, 250 and 400 °C, for crossing one copy of that saddle from the site that its barrier counts from, by transition-state theory with no tunnelling or recrossing. Every method takes RPBE's prefactors, which treat the adatom alone, on a held slab, as a quantum harmonic oscillator. The prefactors haven't been checked against measurements, and an error of 0.1 eV in a barrier changes a rate 49-fold at 25 °C and 5.6-fold at 400 °C.", "hopping, in the easiest direction": {"prefactor": "1.5e12, 1.5e12, 1.5e12, 1.5e12 (from vibrations of 1.8, 1.8 and 4.2 THz at the site, and 2.2 and 4.2 THz across the saddle)", "RPBE": "1.6e11, 2.5e11, 4.1e11, 5.5e11", "r²SCAN+rVV10": "5.7e10, 1.1e11, 2.3e11, 3.5e11"}}, "routes_in_RPBE": {"barrier for hopping, in the easiest direction": "Routes of this height span the whole plane. On the corrected potential one of them has 2 moves, of 1.5 and 1.3 Å, and advances by (-1.2, -2.1) Å."}, "sites_and_saddles_in_RPBE": {"lowest site": {"place": "an fcc hollow (above no atom of the second layer)", "nearest_neighbours_A": "2 Ni at 2.43, 1 Ni at 2.44", "height_over_the_clean_slab's_outermost_atom_A": 1.98, "most_displaced_atom_of_the_slab": "Ni, by 0.04 Å", "adatom's_Bader_charge_e": -0.36, "adatom's_Hirshfeld_moment_muB_along_the_top_layer's": 0.41, "change_in_the_work_function_eV": -0.25, "atoms_around_the_adatom_A": "Pt 0.00 0.00 0.00; Ni 1.25 -0.71 -1.96; Ni -1.26 -0.71 -1.96; Ni -0.01 1.46 -1.95; Ni -0.01 -2.81 -1.95; Ni 2.44 1.42 -1.95; Ni -2.45 1.42 -1.96"}, "saddle of the hop": {"energy_over_the_lowest_site_eV": 0.058, "place": "0.2 Å from a bridge", "nearest_neighbours_A": "2 Ni at 2.40, 1 Ni at 2.60", "height_over_the_clean_slab's_outermost_atom_A": 1.95, "most_displaced_atom_of_the_slab": "Ni, by 0.17 Å", "adatom's_Bader_charge_e": -0.37, "adatom's_Hirshfeld_moment_muB_along_the_top_layer's": 0.42, "change_in_the_work_function_eV": -0.25, "adatom's_rough_share_of_the_motion_along_the_path": 0.87, "atoms_around_the_adatom_A": "Pt 0.00 0.00 0.00; Ni 1.29 0.19 -2.01; Ni -1.29 0.19 -2.01; Ni 0.00 -1.88 -1.79; Ni 0.00 2.25 -1.83; Ni 2.46 -1.93 -1.95; Ni -2.46 -1.93 -1.95; Ni 2.45 2.31 -1.96; Ni -2.45 2.31 -1.96; Ni 0.00 -0.52 -4.04; Ni 3.68 0.19 -1.97; Ni -3.68 0.19 -1.97"}, "other site 1": {"energy_over_the_lowest_site_eV": 0.035, "place": "an hcp hollow (above an atom of the second layer)", "nearest_neighbours_A": "1 Ni at 2.43, 2 Ni at 2.44", "height_over_the_clean_slab's_outermost_atom_A": 1.99, "most_displaced_atom_of_the_slab": "Ni, by 0.05 Å", "adatom's_Bader_charge_e": -0.36, "adatom's_Hirshfeld_moment_muB_along_the_top_layer's": 0.42, "change_in_the_work_function_eV": -0.25, "atoms_around_the_adatom_A": "Pt 0.00 0.00 0.00; Ni 0.00 -1.43 -1.97; Ni 1.24 0.73 -1.96; Ni -1.25 0.73 -1.96; Ni 2.44 -1.40 -1.98; Ni -2.45 -1.40 -1.98; Ni 0.00 2.83 -1.98; Ni 0.00 0.01 -4.07"}}, "in_the_other_searches": {"r²SCAN+rVV10": {"lowest site": {"place": "an fcc hollow (above no atom of the second layer)", "nearest_neighbours_A": "2 Ni at 2.38, 1 Ni at 2.39", "size_of_the_adatom's_moment_muB": 0.34}, "saddle of the easiest hop": {"place": "0.3 Å from a bridge", "nearest_neighbours_A": "2 Ni at 2.36, 1 Ni at 2.53", "size_of_the_adatom's_moment_muB": 0.36}}}, "clean_surface": {"work_function_eV": {"RPBE": 4.99, "r²SCAN+rVV10": 5.09}, "top_layer's_d_band_centre_from_the_Fermi_level_eV": {"RPBE": {"Ni": -1.49}}, "largest_Hirshfeld_moment_of_an_atom_muB": {"RPBE": 0.68, "r²SCAN+rVV10": 0.79}}, "free_atom": {"moment_muB": {"RPBE": 2.0, "r²SCAN+rVV10": 2.0}}, "run_times": ["r²SCAN+rVV10 relaxation of a bulk metal in the DFT code (1 atoms): 9 s on 8 vCPUs (AMD EPYC).", "r²SCAN+rVV10 relaxation of a clean slab (64 atoms): 324 s on 16 vCPUs (AMD EPYC).", "RPBE relaxation of a bulk metal in the DFT code (1 atoms): 8 s on 8 vCPUs (AMD EPYC).", "RPBE relaxation of a clean slab, 2 runs (64 atoms): 49 to 892 s each on 16 vCPUs (Intel Xeon 6975P-C).", "search for sites and paths on the learned potential PET-OMat-S v1.0.0 (65 atoms): 292 s on 8 vCPUs (AMD EPYC).", "RPBE single points that steer the search in the DFT code, 3 runs (65 atoms): 13 to 15 s each on one H100.", "search for sites and paths on the learned potential PET-OMat-S v1.0.0, corrected to the DFT points so far, 7 runs (65 atoms): 79 to 364 s each on 8 vCPUs (AMD EPYC, Intel Xeon).", "RPBE points that settle a minimum, and its search for lower states, in the DFT code, 2 runs (65 atoms): 39 to 45 s each on one H100.", "RPBE points that settle a saddle, and its search for lower states, in the DFT code, 2 runs (65 atoms): 82 to 149 s each on one H100.", "RPBE single point of a clean slab, with the search for lower states, in the DFT code (64 atoms): 245 s on 16 vCPUs (AMD EPYC 9755).", "RPBE states of a free atom in the DFT code (1 atoms): 24 s on 8 vCPUs (AMD EPYC).", "RPBE single points for the adatom's vibrations in the DFT code, 2 runs (65 atoms): 24 to 36 s each on one H100.", "r²SCAN+rVV10 single point of a clean slab, with the search for lower states, in the DFT code (64 atoms): 26 s on one H100.", "r²SCAN+rVV10 states of a free atom in the DFT code (1 atoms): 323 s on 8 vCPUs (AMD EPYC).", "r²SCAN+rVV10 points that settle a minimum, and its search for lower states, in the DFT code, 2 runs (65 atoms): 35 to 49 s each on one H100.", "r²SCAN+rVV10 points that settle a saddle, and its search for lower states, in the DFT code, 2 runs (65 atoms): 50 to 194 s each on one H100.", "r²SCAN+rVV10 single points that steer the search in the DFT code, 3 runs (65 atoms): 19 to 27 s each on one H100.", "search for sites and paths on the learned potential PET-MAD-S v1.6.0, corrected to the DFT points so far, 2 runs (65 atoms): 105 to 350 s each on 8 vCPUs (Intel Xeon)."]}